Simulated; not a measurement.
{"formula": "Ba3OsN3", "space_group": "P6_3/m", "property": "relaxed structure and formation energy", "method": {"name": "r²SCAN", "program": "dft", "known_error": "On compounds other than oxides and halides in our tests, it missed measured formation enthalpies by 0.06 eV per atom and volumes by 1.6% on average. Its competing phases and elements may have used any of our builds. Put on one zero, their energies agreed within 0.13 meV per atom in nine of ten, but about one magnetic run in fifty ended in another state."}, "notes": ["A learned potential took the relaxation's first steps, and DFT finished it. No distortion of lower symmetry was looked for, except any that an order of spins or orbitals brings, so the crystal may be unstable against one.", "The values with spin–orbit coupling rest on a further run, with no atom moved and the spins started along c. All the others leave it out.", "The hull is built from a list of measured and predicted phases of these elements, in the same method. Most of those were relaxed by a learned potential and then loosely by DFT, which in a few left the potential's cell as it was.", "In our tests the cohesive energies of 22 transition metals missed by 0.4 eV per atom on average, and a compound carries its elements' errors in proportion.", "The formation energy is relative to bcc Ba, hcp Os and N₂ molecules.", "Our list of phases has no other structure of this formula, so none was compared.", "The relaxed crystal is itself among the listed phases, one from the Materials Project.", "The magnetic orders were compared without spin–orbit coupling, which is strong on Os, and can change which is lowest.", "r²SCAN can choose the wrong magnetic order, or give one to a crystal that really has none."], "caution": "Some of these results are doubtful; see the notes after them.", "structure": {"cell": {"a": 8.165, "c": 5.636}, "sites": [["Ba", "6h", 0.3631, 0.1015, 0.25], ["Os", "2c", "1/3", "2/3", 0.25], ["N", "6h", 0.1161, 0.6832, 0.25]], "relaxed_in": "r²SCAN", "before_relaxation": {"source": "a calculated one from the Materials Project", "space_group": "P6_3/m", "cell": {"a": 8.227, "c": 5.67}, "sites": [["Ba", "6h", 0.3618, 0.0995, 0.25], ["Os", "2c", "1/3", "2/3", 0.25], ["N", "6h", 0.1179, 0.685, 0.25]]}}, "values": {"formation_energy_eV_per_atom": -0.702, "energy_above_hull_meV_per_atom": 0, "cohesive_energy_eV_per_atom": 4.79, "band_gap_eV": 0.39, "gap_is_direct": false, "least_direct_gap_eV": 0.55, "density_g_per_cm3": 6.58, "volume_Å3_per_atom": 23.24, "magnetic_order": "antiferromagnetic", "kind_of_order_is_decided_in_this_method": true, "net_moment_μB_per_formula_unit": 0.0, "formation_energy_with_spin_orbit_eV_per_atom": -0.698, "band_gap_with_spin_orbit_eV": 0.29, "dimensions_of_bonding": 3, "is_polar": false, "nearest_neighbours_Å": {"Os–N": 1.85, "Ba–N": 2.87}, "neighbours": {"Ba": "5 N at 2.87 to 2.98 Å", "Os": "3 N at 1.85 Å [OsN₃ trigonal plane]", "N": "1 Os at 1.85 Å and 5 Ba at 2.87 to 2.98 Å"}, "shortest_distances_of_other_pairs_Å": {"Ba–Os": 3.43, "Ba–Ba": 3.87}, "lowest_mixture_of_other_formulas": [{"formula": "Ba12N7", "space_group": "P2/m", "share_of_atoms": 0.479, "formation_energy_eV_per_atom": -0.624, "structure_is_from": "our own calculations"}, {"formula": "Ba2OsN4", "space_group": "C2/m", "share_of_atoms": 0.441, "formation_energy_eV_per_atom": -0.68, "structure_is_from": "our own calculations"}, {"formula": "Os", "share_of_atoms": 0.08}], "energy_above_that_mixture_meV_per_atom": -104}, "notes_on_the_results": {"notes": ["Through its 5 N, Ba shares edges with 6 Ba and 1 Os, and corners with 8 Ba (Ba–N–Ba 82 to 175°) and 3 Os. Through its 3 N, Os shares edges with 3 Ba, and corners with 9 Ba.", "The band gap is indirect, from Γ to a point near k = (0.1, 0.19, 0.5). The least direct gap lies at A. Here k is in the reciprocal axes of the conventional cell.", "Without a U, the gap in r²SCAN of a compound with moments on an open d shell can be several times too narrow."]}, "run_times": {"relaxation_and_ground_state": ["r²SCAN single point, 8 runs (14 atoms): from 9 s (175 k-points, light settings) to 58 s (324 k-points, spin-polarised) on 4 vCPUs, summing to 4.0 min.", "r²SCAN single point, 2 runs (28 atoms, spin-polarised, light settings): 3 s (126 k-points) and 4 s (100 k-points) on one H100 GPU.", "r²SCAN single point (28 atoms, 126 k-points, spin-polarised, light settings): 40 s on 16 vCPUs (AMD EPYC).", "r²SCAN relaxation (14 atoms, 175 k-points, spin-polarised, 6 steps): 26 s on 16 vCPUs (Intel Xeon).", "r²SCAN relaxation (14 atoms, 80 k-points, spin-polarised, 5 steps): 41 s on 4 vCPUs (Intel Xeon 6975P-C).", "r²SCAN single point with band energies (14 atoms, 175 k-points, bands at 83 k-points, spin-polarised): 4 s on one H100 GPU.", "r²SCAN single point with band energies, 2 runs (14 atoms, spin-polarised): 22 s (45 k-points, bands at 9 k-points) and 75 s (175 k-points, bands at 20 k-points) on 4 vCPUs.", "r²SCAN+SOC single point with band energies (14 atoms, 45 k-points, bands at 9 k-points): 4.2 min on 4 vCPUs (Intel Xeon 6975P-C).", "Together these used 60 vCPU-minutes and 11 s of an H100."]}}